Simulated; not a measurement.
{"material": "amorphous Sb₁₅Se₈₅", "family": "infrared chalcogenide glasses", "design": {"base": "Se", "second": "Sb", "second_percent": 15, "third": null, "third_percent": 0, "fourth": null, "fourth_percent": 0}, "nominal_atomic_percent": {"Sb": 15.0, "Se": 85.0}, "method": "One cell of this glass. A learned potential (a NEP) made a melt of about 100 atoms at 1400 K. The DFT code then cooled it on r²SCAN+rVV10's own forces, from 1200 to 300 K at 14 K/ps under 0.3 GPa, at Γ, with large-core PAW datasets, a cutoff of 300 eV, a smearing of 0.15 eV, steps of 10 fs and a loose convergence of the electrons. It then relaxed the atoms and the volume at 0 K, with its usual datasets. One cell's values scatter about the glass's. The load was chosen to bring six trial glasses near their measured densities when a learned potential cooled them. So fast a quench leaves more disorder than a real glass has, and the composition may really crystallise or unmix. The DFT code calculated the cells in r²SCAN+rVV10 at Γ, without spin. A cell counts as relaxed if no force is over 0.15 eV/Å. A learned potential proposes how the ions follow a strain or a field, and directions in which it slides are pinned. That can leave one cell's modulus a fifth too high. The moduli are Voigt's averages, an upper bound. Neighbours are counted within 0.4 Å of the sum of their covalent radii but not across four-membered rings, and their means are over the atoms. The mean bond length averages each kind of bond's median. The formation energy is from the elements' crystals, in the same build and at the same cutoff but on their own k-meshes, with no correction. The electrons' responses are plain r²SCAN's. ε∞ and the Born charges are by perturbation theory, on a shifted 2×2×2 mesh. The spectrum is the DFT code's, of independent electrons on a 2×2×2 mesh, with the empty bands raised by HSE06's shift. Tauc's line is fitted where α is 100,000 to 400,000 per cm. The index is at 1550 nm, from that spectrum alone. The index leaves out the defects' absorption, below the Tauc gap or under 0.25 eV in r²SCAN. From that cut up to the foot of the range of Tauc's fit, or to 0.2 eV above the cut if that is higher, ε₂ is capped by a curve of Tauc's form, (1 − cut/E)², which is scaled to meet the spectrum there, so that ε₂ falls to zero with no step. That shape is a choice. The cut, and the share of ε₂ that the cap keeps, are the whole glass's. A nearly gapless cell's index can be a fifth from the others'. In plain r²SCAN this cell's gap is 1.13 eV at Γ, but 1.00 eV on the spectrum's mesh, so a gap at Γ overstates its band gap.", "check_against_measurements": "None of these values has been checked against measurements.", "atoms_in_the_cell": {"Sb": 14, "Se": 83}, "density_g_per_cm3": 4.542, "youngs_modulus_gpa": null, "mean_coordination": 2.144, "mean_bond_length_angstrom": 2.46, "formation_energy_ev_per_atom": -0.011, "static_dielectric_constant": 10.638, "refractive_index": 2.769, "tauc_gap_ev": 1.491, "bulk_modulus_gpa": null, "shear_modulus_gpa": null, "electronic_dielectric_constant": 7.833, "hse06_gap_between_levels_at_gamma_ev": 1.61, "failures": [], "structure_relaxed_by_dft": {"cubic_cell_side_angstrom": 14.454, "positions_angstrom": {"Sb": [[11.57, 6.352, 3.065], [13.295, 2.944, 3.003], [2.534, 11.761, 13.741], [9.833, 1.961, 13.558], [13.03, 4.175, 7.09], [3.152, 0.407, 5.29], [13.177, 8.1, 10.336], [6.569, 14.325, 8.151], [10.596, 11.341, 9.843], [9.962, 6.573, 8.098], [6.709, 9.352, 7.961], [8.124, 6.126, 4.964], [6.23, 5.567, 9.684], [11.34, 13.241, 0.038]], "Se": [[5.318, 10.366, 11.487], [6.905, 10.142, 2.59], [2.751, 8.833, 4.534], [7.312, 1.894, 14.409], [12.715, 10.543, 4.731], [1.027, 7.841, 5.85], [11.631, 14.161, 4.713], [13.713, 14.099, 13.691], [2.455, 7.209, 1.238], [2.585, 6.212, 8.74], [9.494, 10.48, 14.287], [8.776, 13.003, 7.201], [5.191, 8.962, 1.55], [13.249, 4.964, 14.315], [11.09, 3.694, 8.834], [12.304, 9.311, 12.448], [11.918, 12.742, 8.042], [6.872, 2.629, 3.616], [5.715, 7.081, 4.764], [11.474, 6.398, 11.343], [9.085, 8.228, 6.168], [2.075, 1.136, 2.037], [4.926, 4.171, 12.747], [14.145, 0.902, 9.086], [5.052, 7.651, 6.959], [9.806, 14.023, 12.554], [10.803, 0.979, 1.32], [6.213, 13.488, 4.09], [11.2, 3.463, 5.311], [8.394, 7.109, 1.422], [11.186, 4.714, 0.994], [1.807, 3.169, 10.84], [7.667, 3.547, 1.599], [12.276, 6.589, 6.667], [12.333, 0.589, 10.585], [3.11, 13.323, 2.083], [0.123, 11.372, 0.378], [12.159, 4.206, 10.879], [0.56, 0.403, 5.51], [9.018, 11.729, 5.265], [0.366, 11.499, 4.09], [12.445, 11.514, 11.663], [7.627, 7.774, 9.84], [5.351, 13.747, 1.847], [9.201, 6.99, 13.673], [2.433, 8.463, 12.104], [6.125, 6.697, 1.471], [7.666, 11.544, 0.848], [5.392, 14.081, 11.058], [13.048, 1.632, 12.607], [11.577, 10.115, 2.752], [8.172, 4.766, 7.122], [4.478, 0.326, 13.138], [2.615, 3.823, 12.933], [8.697, 1.045, 9.124], [0.651, 2.696, 4.921], [5.786, 2.07, 6.989], [9.749, 13.296, 3.625], [11.522, 9.214, 8.649], [7.668, 2.207, 10.951], [14.067, 11.896, 7.954], [0.872, 5.14, 9.956], [2.214, 14.18, 12.843], [1.145, 7.378, 13.782], [1.689, 9.169, 2.503], [3.495, 1.8, 7.466], [4.667, 3.481, 3.611], [8.398, 9.021, 12.798], [5.195, 6.373, 11.974], [3.723, 12.681, 6.603], [14.303, 12.84, 2.23], [4.993, 11.651, 4.848], [8.311, 4.456, 10.883], [12.571, 8.275, 1.663], [1.401, 10.551, 11.715], [10.576, 1.314, 6.08], [13.928, 5.399, 3.504], [1.949, 5.789, 6.494], [0.051, 3.078, 0.561], [4.476, 10.013, 9.339], [3.765, 2.625, 1.598], [0.872, 13.386, 9.385], [6.772, 12.201, 11.376]]}}, "notes_on_the_results": {"why_null": "Values of youngs_modulus_gpa, bulk_modulus_gpa and shear_modulus_gpa that aren't known to be sound are left out."}, "run_times": ["melt and quench on a learned NEP in LAMMPS, and an anneal on PET-MAD-S 1.6, of which only 4 hot melts are used here, 6 runs (97 to 104 atoms): 945 to 1,738 s each on 4 vCPUs (AMD EPYC, Intel Xeon).", "r²SCAN+rVV10 dynamics in the DFT code, for one of a quench's four stages, 16 runs (97 to 104 atoms): 159 to 269 s each on one H100.", "r²SCAN+rVV10 relaxation, 4 runs (97 to 104 atoms): 264 to 1,378 s each on 8 vCPUs (Intel Xeon).", "r²SCAN optical spectrum and HSE06 levels in the DFT code, 4 runs (97 to 104 atoms): 269 to 630 s each on 16 vCPUs (Intel Xeon).", "r²SCAN+rVV10 elastic constants in the DFT code, with the ions' moves proposed by the learned potential PET-MAD-S 1.6, 4 runs (97 to 104 atoms): 162 to 213 s each on 16 vCPUs (AMD EPYC, Intel Xeon).", "r²SCAN response to a field in the DFT code, 4 runs (97 to 104 atoms): 20 to 25 s each on one H100.", "r²SCAN+rVV10 force constants in the DFT code, along moves proposed by the learned potential PET-MAD-S 1.6, 4 runs (97 to 104 atoms): 125 to 261 s each on 16 vCPUs (AMD EPYC, Intel Xeon)."]}